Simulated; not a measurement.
{"formula": "Sr3Te2S", "space_group": "I4/mmm", "property": "point defect", "of": {"defect": "S on Te's site"}, "method": {"name": "r²SCAN+rVV10 supercell at one k-point, searched from several starting structures in PBEsol, corrected for its size, and set against HSE06's band edges", "program": "VASP 6.6.1, with our DFT code for the band edges and the permittivity, and pydefect 0.10.1 for the correction"}, "notes": ["Charges from +2 to −2 were calculated, in a supercell of 54 atoms whose images lie 13.7 Å apart. There, at one mean-value k-point, away from Γ, VASP relaxed 17 defect structures with PBEsol, and then, with r²SCAN+rVV10, the best at each charge that the defect held. A relaxation stops, often at its first step in the second functional, once it is predicted to gain under 4 meV more in the first or 8 meV in the second, and that gain is counted. One that runs out of steps may have up to 50 meV left. The size correction (after Kumagai and Oba) uses a static permittivity of 10.3 to 15.3 by axis.", "An electron that might trap itself beside it wasn't sought. Only the nearest neighbours are listed, so longer bonds may be left out. HSE06 often makes so wide a gap too narrow, by a few tenths of an eV or, in the widest, by over 2 eV, so levels may lie further from one edge or both than is given, and one just inside the true gap may be missed. The edges' error also passes into the formation energies of charged states, and of those with a shallow or localised carrier.", "The remaining notes are on the crystal's structure and ground state.", "The gap in r²SCAN+rVV10 is typically 20 to 30% too narrow, by our tests.", "With spin–orbit coupling a gap in r²SCAN+rVV10 is usually too narrow, so it needn't be nearer the real one than the gap without."], "caution": "Some of these results are doubtful; see the notes after them.", "structure": {"cell": {"a": 4.589, "c": 19.305}, "sites": [["Sr", "2a", 0, 0, 0], ["Sr", "4e", 0, 0, 0.3433], ["Te", "4e", 0, 0, 0.168], ["S", "2b", 0, 0, 0.5]], "relaxed_in": "r²SCAN+rVV10", "starting_structure": "a calculated one from the Alexandria database"}, "values": {"host_band_gap_eV": 2.5, "stable_charges": [0], "transition_levels": [], "formation_energy_with_fermi_level_at_valence_band_top_eV": {"+2": 1.04, "0": 0.14}, "formation_energy_with_fermi_level_in_mid_gap_eV": 0.14, "growth_for_these_energies": {"favours_the_defect": "most", "chemical_potentials_from_elements_at_0_K_eV": {"S": -0.9, "Te": 0.0}, "in_equilibrium_with": ["the phases into which the crystal would decompose, in its place", "solid SrS from the Materials Project", "solid SrTe from the Materials Project"]}}, "ground_state": {"method": "r²SCAN+rVV10", "program": "our DFT code", "energy_above_hull_meV_per_atom": 64, "magnetic_order": "none"}, "notes_on_the_results": {"notes": ["Aligned by the mean electrostatic potential, HSE06's valence-band top lies 0.28 eV below r²SCAN+rVV10's, and its conduction-band bottom 0.15 eV above r²SCAN+rVV10's, whose gap is 2.07 eV with the supercell's settings. These values leave out spin–orbit coupling, which narrows the ground state's gap by 0.26 eV. Unless it is said below, a deep level stays put while those edges move, so its depth changes by that edge's shift.", "The defect is neutral at every Fermi level, with no level in the gap. No positive state was found to be stable in the gap (though the crossing (+2/0) lies only 0.45 eV inside the valence band).", "At a charge of 0, it has 6 Sr at 3.00 to 3.45 Å, where Te had 6 Sr at 3.24 to 3.38 Å.", "These energies put the crystal 64 meV per atom above its competing phases of other formulas, so it is taken as level with them, which narrows the chemical potentials' range or fixes them.", "No growth is in equilibrium with so unstable a crystal. Its own atoms' chemical potentials are on average 0.06 eV higher than those that are used, and one element's may be many times that, which would shift the formation energies, but not the levels."], "on_the_method": {"known_error": "This sort of defect wasn't checked systematically, but donors' levels deeper than 0.1 eV were 0.4 eV from measured ones on average, and anion vacancies' 0.6 eV; formation energies were 0.5 eV off for Schottky and Frenkel pairs, nearly all in halides, and a like calculation of neutral oxygen vacancies was 0.8 eV off."}}, "run_times": {"this_property": ["Our DFT code, r²SCAN single point, 2 runs (6 atoms): 5 s (75 k-points) and 7 s (243 k-points) on 4 vCPUs (AMD EPYC).", "Our DFT code, r²SCAN single point with band energies, 4 runs (6 atoms): from 5 s (75 k-points, bands at 6 k-points) to 10 s (75 k-points, bands at 50 k-points) on 4 vCPUs, summing to 30 s.", "Our DFT code, HSE06 single point with band energies (6 atoms, 75 k-points, bands at 3 k-points): 66 s on 16 vCPUs (Intel Xeon).", "Our DFT code, r²SCAN DFPT Γ-point phonons, permittivity and Born charges with their ground state (6 atoms, 72 k-points, further k-points of its own for the field's response): 26 s on 16 vCPUs (Intel Xeon).", "pydefect, finite-size charge corrections, 20 runs: 2 to 4 s each on 4 vCPUs (AMD EPYC), summing to 51 s.", "Its runs, timed or not, include those on the perfect crystal, and any on an element, but not those behind its hull of competing phases."]}}